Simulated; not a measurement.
{"formula": "Lu0.35Bi0.65VO4", "space_group": "I4_1/a", "property": "random alloy", "of": {"alloy": "Lu1-xBixVO4", "x": 0.65}, "method": {"name": "r²SCAN on a special quasirandom cell of 120 atoms, at 0 K and without the entropy of mixing; the gap is HSE06's without spin–orbit coupling, self-consistent on one k-point, plus what a dense mesh adds in the end members, and with degenerate band edges averaged", "program": "The DFT code, and icet 4.0 for the arrangement", "known_error": "In our tests on 25 oxides of early transition metals to which it gave 2 to 4 eV, HSE06 missed the measured gap, mostly an edge of absorption, by 0.4 eV on average, and was usually too wide."}, "notes": ["In our tests two codes' mixing energies differed by up to 1.3 meV per atom, which here would be 0.03 eV in the interaction parameter.", "The distances are means over each shared site's 8 nearest atoms.", "The formation energy is relative to rhombohedral Bi, hcp Lu (ferromagnetic in r²SCAN, unlike the real metal; the moments lower that metal by about 25 meV per Lu atom), bcc V and O₂ molecules.", "Coordinates of k are in the reciprocal axes of the conventional cell."], "structure": {"origin_choice": 2, "cell": {"a": 5.068, "c": 11.408}, "sites": [[{"Lu": 0.35, "Bi": 0.65}, "4a", 0, 0.25, 0.125], ["V", "4b", 0, 0.25, 0.625], ["O", "16f", 0.143, 0.0013, 0.2955]], "relaxed_in": "r²SCAN", "starting_structure": "one between the relaxed LuVO4 and BiVO4, both begun in the structure of LuVO4, which is a calculated one from the Materials Project"}, "values": {"band_gap_eV": 3.45, "band_gap_with_spin_orbit_eV": null, "gap_type": null, "bowing_at_this_x_eV": null, "end_members_gaps_in_this_structure_eV": {"LuVO4": 4.18, "BiVO4": 3.29}, "mixing_energy_meV_per_atom": 5.2, "interaction_parameter_eV_per_shared_site": 0.138, "formation_energy_eV_per_atom": -2.5, "density_g_per_cm3": 7.07, "volume_Å3_per_atom": 12.21, "volume_above_vegards_law_percent": 0.0, "mean_nearest_neighbour_distances_Å": {"Lu–O": 2.34, "Bi–O": 2.44}}, "ground_state": {"method": "r²SCAN", "program": "dft", "energy_above_hull_meV_per_atom": 13}, "notes_on_the_results": {"notes": ["The valence top has only 38% of its weight at zone-boundary point k = (0.5, 0, 0.5), unlike an end member's, so the gap counts as neither direct nor indirect. It may be narrower in a larger cell.", "The gap with spin–orbit coupling has no value, since the valence top's levels lie 0.17 eV apart in this cell, and the coupling moves them differently. Taken as it stands, the coupling's change of −0.14 eV would give 3.31 eV.", "The bowing has no value, since a band edge is unlike the end members'. Taken as they stand, the gaps would give 2.44 eV.", "That figure is of the gap from zone-boundary point k = (0.5, 0, 0.5) to near k = (0.09, 0.5, 0), which is 5.02 eV in LuVO4 and 3.46 in BiVO4.", "Among measured and predicted phases the hull is of BiVO4 (I4_1/a) and LuVO4 (I4_1/amd), and lies 8 meV per atom below the end members in this structure, from which the mixing energy is taken.", "The structure is the supercell's average, in LuVO4's symmetry, and the atoms lie up to 0.15 Å from its sites. A learned potential took the relaxation's first steps, and DFT finished it."]}, "run_times": {"this_property": ["r²SCAN single point, 2 runs (12 atoms): 8 s (288 k-points) and 9 s (75 k-points, spin-polarised) on 4 vCPUs.", "r²SCAN relaxation (12 atoms, 75 k-points, 6 steps): 7 s on 4 vCPUs (AMD EPYC).", "r²SCAN single point with band energies, 2 runs (12 atoms, 75 k-points): 4 s (bands at 3 k-points) and 7 s (bands at 80 k-points) on 4 vCPUs (AMD EPYC).", "The learned potential PET-OMat, first guess at the structure, which DFT may not use (12 atoms): 9 s on 4 vCPUs (Intel Xeon).", "r²SCAN single point, 5 runs (12 atoms): from 9 s (75 k-points, spin-polarised) to 12 s (256 k-points) on 4 vCPUs (Intel Xeon), summing to 52 s.", "r²SCAN relaxation, 3 runs (12 atoms): from 7 s (36 k-points, 2 steps) to 13 s (75 k-points, 7 steps) on 4 vCPUs (Intel Xeon), summing to 31 s.", "r²SCAN relaxation (120 atoms, 2×2×2 k-mesh, 4 steps): 2.5 min on 16 vCPUs (Intel Xeon).", "r²SCAN single point with band energies, 5 runs (12 atoms): from 5 s (10 k-points, bands at 5 k-points) to 12 s (75 k-points, bands at 60 k-points) on 4 vCPUs (Intel Xeon), summing to 45 s.", "r²SCAN single point with band energies (120 atoms, 1 k-point, bands at 15 k-points): 3.9 min on 16 vCPUs (Intel Xeon).", "The learned potential PET-MAD, relaxations of the shaken end members, with the choice of their supercell (120 atoms): 59 s on 4 vCPUs (AMD EPYC).", "HSE06 single point with band energies, 4 runs (12 atoms, bands at 5 k-points): from 19 s (75 k-points) to 29 s (10 k-points) on 16 vCPUs (Intel Xeon), summing to 1.7 min.", "icet and the learned potential PET-MAD, search for a special quasirandom structure, and its relaxation to start DFT from (120 atoms): 74 s on 4 vCPUs (Intel Xeon).", "r²SCAN+SOC single point with band energies, 2 runs (12 atoms, 10 k-points, bands at 5 k-points): 12 to 14 s each on 4 vCPUs (Intel Xeon).", "r²SCAN+SOC single point with band energies (120 atoms, 1 k-point, bands at 2 k-points): 3.1 min on 16 vCPUs (Intel Xeon).", "HSE06 single point with unfolded bands (120 atoms, 1 k-point, bands at 5 k-points): 60 min on 16 vCPUs (Intel Xeon).", "Together these used 19 vCPU-hours.", "Its runs, timed or not, include those on its pure end members."]}}